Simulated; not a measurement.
{"formula": "Sc2Rh5CuB2", "space_group": "P4/mbm", "property": "optical response and colour of a metal", "method": {"name": "r²SCAN", "program": "dft", "known_error": "In our tests on 21 metals, its reflectance near 633 nm missed the measured one by 4 percentage points in the median, but by 19 to 28 in copper, TiN and AuAl₂, and in an earlier test by 38 in VN."}, "notes": ["The spectrum is that of independent particles, without local fields or spin–orbit coupling. The free electrons' damping isn't calculated, but taken as 0.1 eV. The transitions between bands are smeared by 0.1 eV, and their lifetimes, which would smooth peaks and dips, are left out.", "A reflectance is a flat surface's at normal incidence, and the colour is that of its mirror reflection in daylight. They and ε are means over polarisations. The film is free-standing and has that mean ε, and the sunlight is AM1.5G. The sphere is far smaller than the wavelength, and a value for a range is a mean over photon energy.", "The lowest plasmon is taken as the first energy at which ε₁ rises through zero with an ε₂ under 2, or under 5 if that zero is sharp. The strongest peak of energy loss can lie far higher. Over 8 eV ε₁ often grazes zero, so the plasmon can be many eV wide, and another zero could have counted. Its energy hasn't been tested against measurement."], "values": {"unscreened_plasma_energy_of_free_electrons_eV": 3.28, "least_unscreened_plasma_energy_over_polarisations_eV": 2.46, "polarisation_of_plasmon_and_onset": "along c", "lowest_plasmon_eV": 20.18, "interband_onset_eV": null, "reflectance_percent": {"450 nm": 50, "550 nm": 52, "633 nm": 54, "650 nm": 55}, "permittivity_at_633_nm": {"ε1": 2.1, "ε2": 23}, "interband_ε2": {"0.5 eV": 62, "0.75 eV": 31, "1 eV": 14, "1.25 eV": 21, "1.5 eV": 32, "2 eV": 23, "3 eV": 14, "5 eV": 10}, "colour_CIELAB": {"L*": 78, "a*": 0, "b*": 3, "C*": 3}, "sunlight_absorbed_by_an_opaque_piece_percent": 44, "daylight_through_a_10_nm_film_percent": 21, "width_of_hyperbolic_range_eV": 0.0, "absorption_of_a_small_sphere_in_water_um2_per_um3": {"400 to 700 nm": 14, "700 to 1350 nm": 4.6}, "mean_interband_ε2_from_800_to_2500_nm": 28}, "structure": {"cell": {"a": 9.216, "c": 3.049}, "sites": [["Sc", "4g", 0.1751, 0.6751, 0], ["Rh", "2c", 0, 0.5, 0.5], ["Rh", "8j", 0.0711, 0.2156, 0.5], ["Cu", "2a", 0, 0, 0], ["B", "4g", 0.373, 0.873, 0]], "relaxed_in": "r²SCAN", "starting_structure": "a calculated one from the Materials Cloud three-dimensional crystals database, as copied in the data set Massive Atomic Diversity"}, "ground_state": {"method": "r²SCAN", "program": "dft", "energy_above_hull_meV_per_atom": 0, "magnetic_order": "none"}, "notes_on_the_results": {"notes": ["The DFT code found the electrons' ground state again for the spectrum, with its own PAW datasets, at the structure that an earlier build had relaxed. The spectrum's ε₁ includes, at each photon energy, the part from the empty bands above those that are summed, and from the atoms' cores where their datasets allow that.", "The free electrons' plasma energy is 3.28 eV (2.5 across c and 4.5 along c). The plasmon is given for light polarised along c, where the crystal conducts best. That polarisation's ε₁ first rises through zero at 1.22 eV, but with an ε₂ of 20 that is too damped to count as a plasmon. The lowest zero that is sharp, or has little loss, is the plasmon at 20.18 eV.", "Up to 8 eV, the mean ε₂ of the transitions between bands has a local peak of 33 at 1.6 eV. For light polarised along c, the ε₂ of the transitions between bands is already over 1 at 0.3 eV, the lowest energy that is looked at, so no onset is given. A clear window, in which it stays under 1 just above the plasmon, is looked for only where the plasmon lies under 5 eV.", "At 633 nm, depending on the polarisation, it reflects 56% across c and 52% along c, a contrast of 4 points.", "The absorption of a small sphere of it in water has no strong, clear peak between 0.5 and 5 eV, but rises to 49 μm² per μm³ by 5 eV. The sphere's plasmon needs ε₁ near −3.5 and a small ε₂.", "From 3.77 eV to 4.32 eV, ε₁ is negative for one polarisation and positive for another, and that is the widest of several such stretches. But to count as hyperbolic it has to be larger in size than ε₂ in both, and no such range is 0.05 eV wide. Within that stretch it comes nearest at 4.11 eV, where ε is 1.7 + 13i across c and −1.5 + 11i along c."]}, "run_times": {"this_property": ["r²SCAN single point with independent-particle optics (20 atoms, 224 k-points, 154 empty bands, k·p interpolation between 112 of the k-points): 3.9 min on 16 vCPUs (Intel Xeon)."]}}